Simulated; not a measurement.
{"formula": "V9O17", "space_group": "P-1", "property": "effective masses", "method": {"name": "r²SCAN+U without spin–orbit coupling or phonons, as the bare bands' conductivity masses, averaged over each edge's carriers at 300 K", "program": "The DFT code and BoltzTraP2 26.3.1", "known_error": "Our tests don't cover masses that fail their checks, or that are from a gap under 0.1 eV."}, "notes": ["Carrier masses, by BoltzTraP2 on the DFT code's bands in r²SCAN+U without spin–orbit coupling, whose gap is 0.06 eV. They are averaged over the carriers in all of a band edge's valleys at 300 K, with one relaxation time. Below, k is in the reciprocal axes of the conventional cell. The figures in these notes are only a guide, and aren't given as values.", "Values are capped at 50 mₑ. A heavier mass is only rough, and the interpolation's noise can make it far too light.", "These masses can depend strongly on the U, and with the same U two codes differed by a quarter in one of our tests. Real carriers in such a crystal may hop as small polarons, which are left out.", "The remaining notes are on the crystal's structure and ground state.", "In our tests on oxides, the gap in r²SCAN with a U missed measured ones by 0.5 eV on average, and was about as often too wide as too narrow.", "r²SCAN+U can choose the wrong magnetic order, or give one to a crystal that really has none."], "caution": "Some of these results are doubtful; see the notes after them.", "structure": {"cell": {"a": 5.438, "b": 6.946, "c": 14.538, "alpha": 95.64, "beta": 89.9, "gamma": 107.31}, "sites": [["V", "1a", 0, 0, 0], ["V", "1c", 0, 0.5, 0], ["V", "2i", 0.1487, 0.3924, 0.7755], ["V", "2i", 0.149, 0.8928, 0.7753], ["V", "2i", 0.2718, 0.9038, 0.3339], ["V", "2i", 0.2721, 0.4173, 0.3437], ["V", "2i", 0.302, 0.8059, 0.5467], ["V", "2i", 0.2913, 0.3028, 0.542], ["V", "2i", 0.4252, 0.7995, 0.1075], ["V", "2i", 0.4159, 0.3022, 0.1198], ["O", "2i", 0.0348, 0.816, 0.4579], ["O", "2i", 0.0607, 0.6374, 0.1263], ["O", "2i", 0.0434, 0.1066, 0.7262], ["O", "2i", 0.1057, 0.7582, 0.6384], ["O", "2i", 0.1227, 0.2927, 0.0357], ["O", "2i", 0.1348, 0.6185, 0.3071], ["O", "2i", 0.2077, 0.2719, 0.2198], ["O", "2i", 0.2201, 0.0294, 0.8981], ["O", "2i", 0.3017, 0.546, 0.4815], ["O", "2i", 0.2842, 0.6793, 0.8041], ["O", "2i", 0.2966, 0.0116, 0.0813], ["O", "2i", 0.3551, 0.1878, 0.4054], ["O", "2i", 0.3592, 0.6672, 0.9885], ["O", "2i", 0.3741, 0.4377, 0.6605], ["O", "2i", 0.4616, 0.1037, 0.5716], ["O", "2i", 0.456, 0.398, 0.846], ["O", "2i", 0.4788, 0.9468, 0.2444]], "relaxed_in": "r²SCAN+U (U = 1 eV on V)", "starting_structure": "a calculated one from the Materials Project"}, "values": {"electron_mass_mₑ": null, "hole_mass_mₑ": null}, "ground_state": {"method": "r²SCAN+U", "program": "dft", "energy_above_hull_meV_per_atom": 0, "magnetic_order": "ferromagnetic", "kind_of_order_is_decided_in_this_method": false}, "notes_on_the_results": {"notes": ["Electrons, whose edge lies at Γ: 1.12 mₑ at 31° from b, 2.35 at 31° from the normal to the bc plane and 220 normal to the ab plane, with a harmonic mean of 2.26. Their density-of-states mass, that of one band with both spins which would hold as many carriers as all their valleys do, is 2.00 mₑ. At the edge's own wavevector, the next band of its spin lies 0.06 eV higher. Among the states within 0.1 eV of the edge, that vertical distance falls to about 0.01 eV. The other spin's edge lies about 1.04 eV higher.", "Holes, whose edge lies at a point near k = (0.32, −0.48, 0.12): 1.84 mₑ at 3° from b, 5.53 at 3° from the normal to the bc plane and 26.8 normal to the ab plane, with a harmonic mean of 3.94. Their density-of-states mass, that of one band with both spins which would hold as many carriers as all their valleys do, is 3.13 mₑ. At the edge's own wavevector, the next band of its spin lies 0.19 eV lower. Among the states within 0.1 eV of the edge, that vertical distance falls to about 0.08 eV. The other spin's edge lies about 1.59 eV lower.", "With a gap under 0.1 eV the masses are unsure, since a slight error in the levels could close it, or change a light mass greatly.", "The remaining notes are on the crystal's structure and ground state.", "The magnetic order is undecided, since the lowest states are too close to rank with confidence."]}, "run_times": {"this_property": ["r²SCAN+U single point with band energies, 9 runs (52 atoms, 192 k-points, spin-polarised): from 2.3 min (bands at 1 k-point) to 6.2 min (bands at 160 k-points) on 16 vCPUs (AMD EPYC), summing to 40 min.", "BoltzTraP2, band interpolation and Boltzmann transport (52 atoms, 15 bands, 573 irreducible k-points): 11 s on 4 vCPUs (Intel Xeon).", "Together these used 11 vCPU-hours."]}}